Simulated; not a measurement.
{"series": "Guests put into the same voids of amorphous Cu₅₀Ta₅₀, in which only the guest changes", "guest": "Mo", "host": "amorphous Cu₅₀Ta₅₀", "what": "One extra Mo atom, put in turn into each cell's roomiest void and the roomiest that lies 4.5 Å or more from that, and the lowest way that was found out of the place in which it comes to rest. That can be the site of a host atom, which it has pushed away. These are single hops, often uphill or with neighbours moving too, and not a path across the film.", "method": "Plane-wave PAW DFT in our DFT code, in neutral cells at the host's own lattice, with a Gaussian smearing of 0.1 eV and no vibrational terms. r²SCAN relaxed the atoms to about 0.025 eV/Å, and ran climbing-image elastic bands to 0.06, at the one k-point (¼, ¼, ¼) and without the program's default test that a top has only one unstable direction. Its energies are single points with a search for lower electronic states, on a shifted 2×2×2 mesh, with a smooth cutoff centred on 510 eV, and are extrapolated to no smearing. PBEsol and RPBE have the same structures, scaled to the host's volume in that functional, with no relaxation or search of their own, so a very low barrier can come out negative. They start from r²SCAN's state, or for a foreign guest from V to Ni afresh, with a moment on it.", "search": "The learned potential PET-MAD-S 1.6 let the guest fall, up to six times, to any lower state that it found within 2 Å or behind a barrier under 0.3 eV. It then pulled it in up to 16 directions until it rested in a well 2 Å or more away, and relaxed up to six of those paths. r²SCAN ran up to four of the lowest. From r²SCAN's start, another learned potential then made bands to up to 32 points around the guest, and r²SCAN ran up to three of the lowest. Where r²SCAN met a lower start, both searches proposed again from there, for up to six rounds in all. r²SCAN's lowest band from the last start that moves the guest 1.8 Å or more is given, with any that ends in a well preferred. In 2 of the voids a like guest's result pointed to a much lower path or site, so its path, or its whole structure with this guest in its place, was tried too, with more rounds from any lower start. ", "definitions": "The solution energy is the cell's with the guest, less the host's and that of an atom of the guest's element. Where the host relaxed to a lower state once the guest was taken out, that state is the reference (host_settled_by_eV). The barrier is the path's top over its start, and the top over the element is the sum of those two. Any settling of the glass along the path counts in its top and end. An element's reference is its crystal, relaxed in each functional: body-centred cubic Mo. A rate is (kT/h) exp(−barrier/kT), with that prefactor assumed, for a guest that is already at the start. It ignores the hop back, and so is no rate of diffusion. Neighbours lie within 0.45 Å of the sum of the two covalent radii. Charges and volumes are Bader's, and are null where the program warned of unstable basins at or beside the guest, and for Be, whose charges proved erratic. Moments are Hirshfeld's, and in a host that is otherwise no magnet a small one on the cell alone may be an artefact. atoms_near lists those within 3.6 Å of the guest, by their x, y and z from it in Å. band is at the one k-point, and gives each image's distance of the guest from its start in Å, and its energy in eV. Of the other bands, an unfinished one was usually stopped as too high, so its top is no saddle, and one to no well ends under 0.05 eV below its top. band's_warnings are the program's own codes. estimated_change_at_a_relaxed_volume_eV comes from the pressures and the bulk modulus, and isn't included in any value.", "lab_check": "This missed its check. In 16 scored cases in glasses of metals alone, the main method's mean barrier was on average 48% from the measured activation energy of diffusion (Hahn et al., 1987; Dörner and Mehrer, 1991; Sharma et al., 1994; Faupel et al., 2003; Rigoni et al., 2024), and too low in all, where our mark was 20%. So these single hops' barriers and rates shouldn't be taken for those of long-range diffusion. Changes between guests in one glass were off by a mean of 0.18 eV, or 65% of their measured size, and 8 of the 8 over 0.3 eV had the right sign. Ag's mean barrier in CuZr was 32% over a doubtful measurement that we had set aside beforehand. No solution energy was checked.", "known_errors": "Sites differ, so in nitrides and carbides a case's mean solution energy has a standard error of about 0.24 eV (34% of its typical size), and its mean barrier one of 0.23 eV (18%). In other hosts those are 0.16 eV (26%) and 0.18 eV (16%). A missed path leaves a barrier too high, and a missed site leaves a solution energy too high and usually its barrier too low. A settling of the glass that no run exposed counts as binding, and leaves a solution energy too low. The later rounds of the search lowered the first round's top by over 0.1 eV in 161 of 791 voids. In 5% of hops the motion across the top is chiefly the host's, so the barrier of the guest's own step may differ. In 15 cases, a search twice as hard from another seed moved 90 solution energies by a mean of 0.24 eV (31% of their mean size): 22 down and 14 up by over 0.1 eV, and at worst by 2.0. It moved 88 barriers by a mean of 0.29 eV (22% of their mean size): 22 down and 24 up by over 0.1 eV, and at worst by 2.5. It moved those 15 cases' mean barriers by a mean of 0.16 eV (12% of their mean size). Going from the one k-point to the mesh moved 1309 barriers of voids and vacancies by a mean of 0.05 eV (5% of their mean size), and a 3×3×3 mesh then moved 16 voids' barriers by a mean of 0.02 eV (1% of their mean size). VASP's r²SCAN, on the same structures, differed from 23 barriers by a mean of 0.005 eV (0.5% of their mean size). The test of a top's order left 13 voids' barriers unchanged, 12 of them in metallic glasses. Three more, in trial cells of nitrides, gave no comparison, as the repeat found a lower start. No larger cell was tried.", "the_host": {"cells": "3 periodic cells with no surface, chosen from four or five for a low energy and no strong Bragg peak, though so small a cell can be partly ordered or demixed. Learned potentials quenched them from the melt (NEP89, under 1 GPa, at about 2 K/ps; PET-MAD-S 1.6 at about 50 K/ps). The learned PET-MAD-S 1.6 annealed each briefly and kept whichever of 550 or more local disturbances, swaps of unlike atoms among them, lowered it, and r²SCAN relaxed it to about zero stress. Such a glass can still settle further, and a deposited film can be more porous, less pure or crystalline.", "atoms_in_a_cell": {"Cu": 50, "Ta": 50}, "in_r²SCAN_without_spin": {"density_g_cm3": 13.54, "one_cell's_rough_bulk_modulus_GPa": 190, "states_at_the_Fermi_level_per_eV_and_atom": 0.66}}, "over_the_voids": {"solution_energy_eV": {"count": 6, "mean": {"r²SCAN": 0.99, "PBEsol": 0.97, "RPBE": 0.93}, "r²SCAN's_range": [0.56, 1.68], "r²SCAN's_standard_error": 0.17, "methods'_agreement_beyond_0.05_eV": {"on_each_member's_sign": {"agree": 6, "disagree": 0}, "on_each_pair's_order": {"agree": 12, "disagree": 0, "too_close_to_tell": 3}}}, "barrier_eV": {"count": 6, "mean": {"r²SCAN": 0.97, "PBEsol": 0.94, "RPBE": 0.88}, "r²SCAN's_standard_error": 0.15, "methods'_agreement_beyond_0.05_eV": {"on_each_member's_sign": {"agree": 6, "disagree": 0}, "on_each_pair's_order": {"agree": 10, "disagree": 2, "too_close_to_tell": 3}}}, "top_over_the_element_eV": {"count": 6, "mean": {"r²SCAN": 1.95, "PBEsol": 1.91, "RPBE": 1.81}, "r²SCAN's_range": [1.24, 2.37], "r²SCAN's_standard_error": 0.17, "methods'_agreement_beyond_0.05_eV": {"on_each_member's_sign": {"agree": 6, "disagree": 0}, "on_each_pair's_order": {"agree": 13, "disagree": 2}}}}, "voids": [{"cell": 1, "took_the_site_of_a_host_atom": "Cu", "solution_energy_eV": {"r²SCAN": 1.02, "PBEsol": 0.93, "RPBE": 0.87}, "barrier_eV": {"r²SCAN": 1.35, "PBEsol": 1.35, "RPBE": 1.11}, "top_over_the_element_eV": {"r²SCAN": 2.37, "PBEsol": 2.28}, "end_over_start_eV": {"r²SCAN": 0.77, "PBEsol": 0.78, "RPBE": 0.54}, "log10_of_the_hop's_rate_per_s": {"100 °C": {"r²SCAN": -5.3, "PBEsol": -5.3, "RPBE": -2.0, "spread": 3.3}, "400 °C": {"r²SCAN": 3.1, "PBEsol": 3.0, "RPBE": 4.9, "spread": 1.9}}, "in_r²SCAN": {"start's_distance_from_the_void_Å": 1.8, "at_the_start": {"neighbours": {"Cu": {"count": 11, "shortest_Å": 2.54, "mean_Å": 2.89}, "Ta": {"count": 4, "shortest_Å": 2.6, "mean_Å": 2.74}}, "charge_e": 0.0, "volume_Å³": 16.4, "moment_μB": 0.0}, "host_atoms_displaced_over_1_Å_at_the_start": {"Cu": 3}, "rise_in_the_cell's_pressure_on_insertion_GPa": 2.06, "estimated_change_at_a_relaxed_volume_eV": {"solution_energy": -0.1, "barrier": -0.06}, "at_the_top": {"neighbours": {"Cu": {"count": 9, "shortest_Å": 2.37, "mean_Å": 2.69}, "Ta": {"count": 4, "shortest_Å": 2.53, "mean_Å": 3.0}}, "charge_e": 0.24, "volume_Å³": 15.1, "moment_μB": 0.0, "atoms_near": "Cu -2.19 -0.90 -0.13; Cu 2.04 0.78 1.05; Cu -1.67 1.40 1.18; Ta -0.20 -2.52 -0.03; Ta 1.39 0.69 -2.02; Cu -0.31 2.57 -0.46; Cu 2.30 -1.37 -0.35; Cu -0.65 -1.08 -2.44; Cu -0.14 0.25 2.76; Cu -1.03 1.42 -2.38; Cu -1.35 -1.82 2.17; Ta 1.70 -1.69 2.37; Cu 2.12 2.78 -0.37; Ta 0.70 2.73 2.19"}, "moving_most_across_the_top": "Cu, 2.4 Å from the guest", "at_the_end": {"neighbours": {"Cu": {"count": 8, "shortest_Å": 2.45, "mean_Å": 2.65}, "Ta": {"count": 4, "shortest_Å": 2.5, "mean_Å": 2.77}}, "charge_e": 0.06, "volume_Å³": 15.3, "moment_μB": 0.0}, "jump_Å": 2.48, "neighbours_left_behind": 9, "other_atoms_that_moved_over_1_Å": ["Cu 2.3", "Cu 2.2", "Cu 1.5", "Ta 1.5", "Ta 1.3"], "band": [[0.0, 0.0], [0.3, 0.42], [0.7, 1.13], [1.1, 1.29], [1.5, 1.15], [1.9, 1.07], [2.5, 0.8]], "other_bands'_tops_eV": ["1.29", "1.29", "1.92 (unfinished)", "2.27 (unfinished)", "2.61 (unfinished)"], "moved_with_spin": false, "rise_in_the_cell's_pressure_from_start_to_top_GPa": 0.54}}, {"cell": 1, "solution_energy_eV": {"r²SCAN": 1.1, "PBEsol": 1.03, "RPBE": 0.98}, "barrier_eV": {"r²SCAN": 0.66, "RPBE": 0.49}, "top_over_the_element_eV": {"r²SCAN": 1.75, "PBEsol": 1.62, "RPBE": 1.48}, "end_over_start_eV": {"r²SCAN": 0.45, "PBEsol": 0.45, "RPBE": 0.34}, "log10_of_the_hop's_rate_per_s": {"100 °C": {"r²SCAN": 4.0, "PBEsol": 5.0, "RPBE": 6.3, "spread": 2.3}, "400 °C": {"r²SCAN": 8.2, "PBEsol": 8.8, "RPBE": 9.5, "spread": 1.3}}, "in_r²SCAN": {"start's_distance_from_the_void_Å": 0.6, "at_the_start": {"neighbours": {"Cu": {"count": 5, "shortest_Å": 2.47, "mean_Å": 2.66}, "Ta": {"count": 7, "shortest_Å": 2.43, "mean_Å": 2.86}}, "charge_e": -0.4, "volume_Å³": 16.5, "moment_μB": 0.0, "atoms_near": "Ta 1.78 -1.59 -0.49; Cu -1.67 1.23 -1.34; Cu 0.99 -0.99 2.08; Ta -1.01 1.57 1.67; Cu 0.44 2.44 -0.69; Ta -2.58 -0.74 0.40; Ta -0.74 -1.36 -2.25; Cu 0.63 0.94 -2.61; Cu 2.46 1.06 -1.07; Ta -0.53 -2.94 0.29; Ta 1.95 1.47 1.77; Ta -1.59 -1.26 2.96"}, "host_atoms_displaced_over_1_Å_at_the_start": {"Ta": 1}, "rise_in_the_cell's_pressure_on_insertion_GPa": 2.15, "estimated_change_at_a_relaxed_volume_eV": {"solution_energy": -0.11, "barrier": -0.02}, "at_the_top": {"neighbours": {"Cu": {"count": 3, "shortest_Å": 2.46, "mean_Å": 2.82}, "Ta": {"count": 9, "shortest_Å": 2.42, "mean_Å": 2.88}}, "charge_e": -0.54, "volume_Å³": 17.6, "moment_μB": 0.0, "atoms_near": "Ta -2.24 0.89 -0.14; Cu 1.76 0.73 1.55; Ta 0.62 -2.23 -0.95; Ta 2.17 0.65 -1.17; Ta -1.00 0.28 2.52; Cu 0.12 -2.18 1.94; Ta -0.20 2.78 1.07; Ta 0.16 0.03 -3.04; Cu -0.78 2.39 -1.79; Ta -2.05 -1.36 -1.93; Ta -2.36 -2.06 0.74; Ta 2.66 -1.67 1.22"}, "moving_most_across_the_top": "the guest", "at_the_end": {"neighbours": {"Cu": {"count": 2, "shortest_Å": 2.55, "mean_Å": 2.58}, "Ta": {"count": 10, "shortest_Å": 2.5, "mean_Å": 2.95}}, "charge_e": -0.58, "volume_Å³": 17.7, "moment_μB": 0.0}, "jump_Å": 2.52, "neighbours_left_behind": 5, "other_atoms_that_moved_over_1_Å": ["Ta 1.6"], "band": [[0.0, 0.0], [0.4, 0.13], [0.8, 0.11], [1.1, 0.53], [1.5, 0.68], [1.8, 0.75], [2.2, 0.65], [2.5, 0.48], [2.5, 0.41]], "other_bands'_tops_eV": ["0.75", "1.25 (unfinished)", "1.25 (unfinished)", "1.30 (unfinished)", "1.35 (unfinished)"], "moved_with_spin": false, "rise_in_the_cell's_pressure_from_start_to_top_GPa": 0.18}}, {"cell": 2, "took_the_site_of_a_host_atom": "Cu", "solution_energy_eV": {"r²SCAN": 1.68, "PBEsol": 1.68, "RPBE": 1.69}, "barrier_eV": {"PBEsol": 0.55, "RPBE": 0.56}, "top_over_the_element_eV": {"r²SCAN": 2.26, "PBEsol": 2.23, "RPBE": 2.25}, "end_over_start_eV": {"r²SCAN": 0.14, "PBEsol": 0.05, "RPBE": 0.12}, "log10_of_the_hop's_rate_per_s": {"100 °C": {"r²SCAN": 5.1, "PBEsol": 5.4, "RPBE": 5.3, "spread": 0.3}, "400 °C": {"r²SCAN": 8.8, "PBEsol": 9.0, "RPBE": 8.9, "spread": 0.2}}, "in_r²SCAN": {"start's_distance_from_the_void_Å": 1.6, "at_the_start": {"neighbours": {"Cu": {"count": 8, "shortest_Å": 2.46, "mean_Å": 2.76}, "Ta": {"count": 4, "shortest_Å": 2.61, "mean_Å": 2.84}}, "charge_e": 0.06, "volume_Å³": 16.8, "moment_μB": 0.0}, "host_atoms_displaced_over_1_Å_at_the_start": {"Cu": 3}, "rise_in_the_cell's_pressure_on_insertion_GPa": 2.12, "estimated_change_at_a_relaxed_volume_eV": {"solution_energy": -0.11, "barrier": 0.0}, "at_the_top": {"neighbours": {"Cu": {"count": 10, "shortest_Å": 2.44, "mean_Å": 2.68}, "Ta": {"count": 3, "shortest_Å": 2.45, "mean_Å": 3.17}}, "charge_e": 0.35, "volume_Å³": 15.5, "moment_μB": 0.0}, "moving_most_across_the_top": "Cu, 2.5 Å from the guest", "at_the_end": {"neighbours": {"Cu": {"count": 11, "shortest_Å": 2.38, "mean_Å": 2.72}, "Ta": {"count": 3, "shortest_Å": 2.5, "mean_Å": 2.88}}, "charge_e": 0.2, "volume_Å³": 15.4, "moment_μB": 0.0}, "jump_Å": 2.43, "neighbours_left_behind": 5, "other_atoms_that_moved_over_1_Å": ["Cu 2.5", "Cu 1.7", "Cu 1.7", "Cu 1.2"], "band": [[0.0, 0.0], [0.3, 0.05], [0.6, 0.31], [0.9, 0.52], [1.1, 0.47], [1.3, 0.51], [1.7, 0.64], [2.2, 0.33], [2.4, 0.1]], "other_bands'_tops_eV": ["0.64", "0.79", "0.87", "1.22 (unfinished)", "1.73 (unfinished)"], "moved_with_spin": false, "rise_in_the_cell's_pressure_from_start_to_top_GPa": 0.01}}, {"cell": 2, "took_the_site_of_a_host_atom": "Cu", "solution_energy_eV": {"r²SCAN": 0.98, "PBEsol": 0.95, "RPBE": 0.99}, "barrier_eV": {"r²SCAN": 1.14, "PBEsol": 1.22, "RPBE": 1.18}, "top_over_the_element_eV": {"r²SCAN": 2.12, "PBEsol": 2.17, "RPBE": 2.17}, "end_over_start_eV": {"r²SCAN": 0.29, "PBEsol": 0.25, "RPBE": 0.24}, "log10_of_the_hop's_rate_per_s": {"100 °C": {"r²SCAN": -2.5, "PBEsol": -3.6, "RPBE": -3.1, "spread": 1.1}, "400 °C": {"r²SCAN": 4.6, "PBEsol": 4.0, "RPBE": 4.3, "spread": 0.6}}, "in_r²SCAN": {"start's_distance_from_the_void_Å": 2.9, "at_the_start": {"neighbours": {"Cu": {"count": 7, "shortest_Å": 2.51, "mean_Å": 2.79}, "Ta": {"count": 6, "shortest_Å": 2.58, "mean_Å": 2.83}}, "charge_e": -0.21, "volume_Å³": 17.0, "moment_μB": 0.0, "atoms_near": "Cu 0.96 -0.55 -2.26; Cu -1.60 -1.55 1.28; Ta 2.44 0.84 -0.15; Cu -2.51 0.57 0.29; Ta -0.59 2.60 0.11; Ta 1.02 -1.41 2.15; Cu 2.24 -1.80 -0.28; Cu 1.01 1.99 -1.88; Ta -1.61 -1.98 -1.51; Ta -0.98 0.83 2.70; Cu 1.18 1.91 1.99; Ta -1.54 0.56 -2.53; Cu 0.22 -3.03 0.12"}, "host_atoms_displaced_over_1_Å_at_the_start": {"Cu": 3}, "rise_in_the_cell's_pressure_on_insertion_GPa": 1.98, "estimated_change_at_a_relaxed_volume_eV": {"solution_energy": -0.1, "barrier": -0.04}, "at_the_top": {"neighbours": {"Cu": {"count": 7, "shortest_Å": 2.46, "mean_Å": 2.82}, "Ta": {"count": 5, "shortest_Å": 2.66, "mean_Å": 2.9}}, "charge_e": -0.01, "volume_Å³": 17.4, "moment_μB": 0.0, "atoms_near": "Cu -0.20 -0.85 -2.30; Cu 0.45 1.90 1.70; Ta -1.20 2.36 -0.33; Ta 0.32 -2.06 1.68; Ta 2.26 0.29 -1.52; Ta -1.57 0.52 2.24; Cu 1.56 -2.21 -0.87; Cu -2.14 -1.78 0.71; Cu 0.36 1.74 -2.34; Cu -2.97 0.27 -0.34; Cu 2.79 -0.88 0.85; Cu -0.51 -3.41 -0.39; Cu 1.93 0.48 2.91"}, "moving_most_across_the_top": "the guest", "at_the_end": {"neighbours": {"Cu": {"count": 7, "shortest_Å": 2.37, "mean_Å": 2.72}, "Ta": {"count": 6, "shortest_Å": 2.46, "mean_Å": 2.94}}, "charge_e": -0.08, "volume_Å³": 16.4, "moment_μB": 0.0}, "jump_Å": 2.04, "neighbours_left_behind": 5, "other_atoms_that_moved_over_1_Å": ["Cu 2.4", "Cu 2.2", "Ta 1.2"], "band": [[0.0, 0.0], [0.2, 0.12], [0.3, 0.45], [0.5, 0.93], [0.9, 1.09], [1.3, 1.0], [1.5, 0.92], [1.7, 0.69], [1.9, 0.43], [2.0, 0.25]], "other_bands'_tops_eV": ["1.09", "1.09", "1.09", "1.09", "1.37 (unfinished)"], "moved_with_spin": false, "rise_in_the_cell's_pressure_from_start_to_top_GPa": 0.38}}, {"cell": 3, "took_the_site_of_a_host_atom": "Ta", "solution_energy_eV": {"r²SCAN": 0.56, "PBEsol": 0.59, "RPBE": 0.56}, "barrier_eV": {"r²SCAN": 0.68, "PBEsol": 0.55, "RPBE": 0.55}, "top_over_the_element_eV": {"r²SCAN": 1.24, "PBEsol": 1.15, "RPBE": 1.12}, "end_over_start_eV": {"r²SCAN": 0.47, "PBEsol": 0.47, "RPBE": 0.47}, "log10_of_the_hop's_rate_per_s": {"100 °C": {"r²SCAN": 3.7, "PBEsol": 5.4, "RPBE": 5.4, "spread": 1.7}, "400 °C": {"r²SCAN": 8.1, "PBEsol": 9.0, "RPBE": 9.0, "spread": 0.9}}, "in_r²SCAN": {"start's_distance_from_the_void_Å": 1.8, "at_the_start": {"neighbours": {"Cu": {"count": 7, "shortest_Å": 2.41, "mean_Å": 2.78}, "Ta": {"count": 8, "shortest_Å": 2.53, "mean_Å": 3.08}}, "charge_e": 0.07, "volume_Å³": 16.5, "moment_μB": 0.0, "atoms_near": "Cu 0.30 -1.03 2.16; Ta 2.14 0.45 -1.26; Ta -2.22 0.62 -1.13; Cu 0.07 -2.65 0.27; Cu -0.17 2.21 -1.59; Cu -0.07 0.07 -2.86; Cu -1.29 -1.89 -1.77; Ta 0.70 2.76 0.77; Cu -2.38 -1.66 0.51; Cu -1.77 2.24 0.83; Ta 2.54 -1.49 0.70; Ta 1.35 -2.16 -2.10; Ta -2.23 0.35 2.45; Ta 2.71 1.21 1.56"}, "host_atoms_displaced_over_1_Å_at_the_start": {"Cu": 2, "Ta": 1}, "rise_in_the_cell's_pressure_on_insertion_GPa": 1.96, "estimated_change_at_a_relaxed_volume_eV": {"solution_energy": -0.09, "barrier": -0.01}, "at_the_top": {"neighbours": {"Cu": {"count": 5, "shortest_Å": 2.43, "mean_Å": 2.61}, "Ta": {"count": 7, "shortest_Å": 2.49, "mean_Å": 2.92}}, "charge_e": -0.18, "volume_Å³": 16.3, "moment_μB": 0.0}, "moving_most_across_the_top": "the guest", "at_the_end": {"neighbours": {"Cu": {"count": 6, "shortest_Å": 2.48, "mean_Å": 2.75}, "Ta": {"count": 7, "shortest_Å": 2.58, "mean_Å": 2.93}}, "charge_e": -0.24, "volume_Å³": 17.1, "moment_μB": 0.0}, "jump_Å": 2.45, "neighbours_left_behind": 8, "other_atoms_that_moved_over_1_Å": ["Cu 2.0", "Ta 1.9", "Cu 1.8", "Cu 1.3", "Cu 1.1"], "band": [[0.0, 0.0], [0.2, 0.22], [0.6, 0.61], [1.0, 0.66], [1.2, 0.59], [1.5, 0.71], [1.8, 0.6], [1.9, 0.57], [2.1, 0.54], [2.3, 0.5], [2.5, 0.42]], "other_bands'_tops_eV": ["0.71", "0.84", "1.37 (unfinished)", "2.07 (unfinished)"], "moved_with_spin": false, "rise_in_the_cell's_pressure_from_start_to_top_GPa": 0.15}}, {"cell": 3, "took_the_site_of_a_host_atom": "Cu", "solution_energy_eV": {"PBEsol": 0.64, "RPBE": 0.49}, "barrier_eV": {"PBEsol": 1.36, "RPBE": 1.39}, "top_over_the_element_eV": {"PBEsol": 2.0, "RPBE": 1.88}, "end_over_start_eV": {"PBEsol": 0.08, "RPBE": 0.31}, "log10_of_the_hop's_rate_per_s": {"100 °C": {"r²SCAN": -6.0, "PBEsol": -5.5, "RPBE": -5.9, "spread": 0.5}, "400 °C": {"r²SCAN": 2.7, "PBEsol": 3.0, "RPBE": 2.7, "spread": 0.3}}, "host_settled_by_eV": {"r²SCAN": 0.19}, "in_r²SCAN": {"start's_distance_from_the_void_Å": 1.5, "at_the_start": {"neighbours": {"Cu": {"count": 6, "shortest_Å": 2.68, "mean_Å": 2.93}, "Ta": {"count": 7, "shortest_Å": 2.55, "mean_Å": 2.82}}, "charge_e": -0.39, "volume_Å³": 17.8, "moment_μB": 0.0, "atoms_near": "Ta 0.95 -0.70 2.26; Ta -1.84 0.25 -1.83; Cu -0.23 -2.03 -1.73; Cu 2.65 -0.66 -0.40; Ta 0.35 2.22 -1.61; Cu 1.25 -0.27 -2.47; Ta -1.19 -2.31 1.04; Ta 0.23 2.16 1.91; Cu 1.31 -2.61 0.17; Ta -1.90 2.21 0.32; Ta -1.91 0.02 2.57; Cu 2.36 2.17 -0.04; Cu -3.20 -0.31 0.27; Cu 2.98 0.75 1.57"}, "host_atoms_displaced_over_1_Å_at_the_start": {"Cu": 3, "Ta": 1}, "rise_in_the_cell's_pressure_on_insertion_GPa": 2.17, "estimated_change_at_a_relaxed_volume_eV": {"solution_energy": -0.1, "barrier": -0.03}, "at_the_top": {"neighbours": {"Cu": {"count": 8, "shortest_Å": 2.45, "mean_Å": 2.69}, "Ta": {"count": 4, "shortest_Å": 2.6, "mean_Å": 2.91}}, "charge_e": 0.13, "volume_Å³": 16.2, "moment_μB": 0.0, "atoms_near": "Cu 1.49 -1.57 1.14; Cu 0.89 2.19 0.76; Ta -1.46 1.83 -1.14; Cu -0.63 -2.53 -0.23; Ta -1.07 -1.12 2.12; Cu -2.32 -0.92 -0.83; Cu 1.56 1.50 -1.51; Cu 0.30 -0.15 -2.64; Cu 2.79 0.46 0.47; Ta 1.08 0.63 2.87; Cu -2.84 1.02 0.93; Ta 2.56 -1.47 -1.41; Cu 0.18 -2.46 -2.42"}, "moving_most_across_the_top": "the guest", "at_the_end": {"neighbours": {"Cu": {"count": 8, "shortest_Å": 2.49, "mean_Å": 2.72}, "Ta": {"count": 6, "shortest_Å": 2.66, "mean_Å": 3.09}}, "charge_e": 0.07, "volume_Å³": 16.4, "moment_μB": 0.0}, "jump_Å": 2.64, "neighbours_left_behind": 6, "other_atoms_that_moved_over_1_Å": ["Cu 3.0", "Cu 2.9", "Cu 2.4", "Cu 2.4", "Cu 2.3", "Cu 2.3", "Ta 2.1"], "band": [[0.0, 0.0], [0.1, 0.11], [0.2, 0.27], [0.3, 0.41], [0.4, 0.64], [0.5, 0.98], [1.0, 1.38], [1.6], [2.5, 0.73], [2.6, 0.43], [2.6, 0.24]], "other_bands'_tops_eV": ["1.92", "2.39", "1.78 (unfinished)", "2.10 (unfinished)", "2.97 (unfinished)"], "proposed_paths_that_gave_no_band": 1, "moved_with_spin": false, "rise_in_the_cell's_pressure_from_start_to_top_GPa": 0.31}}], "run_times": ["a search for paths on the learned potential PET-MAD-S 1.6 (101 atoms): 3,231 s on 16 vCPUs (AMD EPYC).", "r²SCAN relaxations and elastic bands in our DFT code, for a guest in a void, 11 runs (101 atoms): 60 to 130 s each on one H200.", "searches for saddles and their ends with a learned potential, and not DFT, 7 runs (101 atoms): 87 to 169 s each on one shared H100.", "r²SCAN relaxations and elastic bands in our DFT code, for a guest in a void, 6 runs (101 atoms): 31 to 115 s each on one H100.", "a search for paths on the learned potential PET-MAD-S 1.6 (101 atoms): 1,435 s on 4 vCPUs (AMD EPYC).", "searches for lower electronic states, and single points in r²SCAN, PBEsol and RPBE, in our DFT code, 4 runs (100 to 101 atoms): 58 to 154 s each on one H100.", "searches for lower electronic states, and single points in r²SCAN, PBEsol and RPBE, in our DFT code, 6 runs (100 to 101 atoms): 49 to 146 s each on one H200.", "r²SCAN relaxation of an element's crystal in our DFT code (1 atoms): 9 s on 8 vCPUs (AMD EPYC).", "PBEsol relaxation of an element's crystal in our DFT code (1 atoms): 7 s on 8 vCPUs (AMD EPYC).", "RPBE relaxation of an element's crystal in our DFT code (1 atoms): 6 s on 8 vCPUs (AMD EPYC)."]}